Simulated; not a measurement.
{"formula": "ZrO2", "space_group": "Fm-3m", "property": "the electronic and static permittivities, Born charges and optical vibrations at Γ", "method": {"name": "the dielectric response, starting from the crystal as relaxed in HSE06", "program": "our DFT code", "run_in": "HSE06", "as_run": ["Our DFT code calculated the response to a field and the vibrations at Γ by perturbation theory in HSE06, for the relaxed crystal."], "by_quantity": ["birefringence: HSE06, of the electrons alone, at long wavelengths; in size", "refractive index: HSE06, of the electrons alone, at long wavelengths"], "in_general": "Perturbation theory gives the electronic permittivity and, except in most magnets, the Born charges. Where it can't take the ground state's functional, another stands in. Harmonic vibrations give the ions' part. Against measurements, r²SCAN's electronic permittivity was typically 5% off (HSE06's 2%), at worst 31% high or 66% low, and the top frequency 3%. Across 120 crystals, r²SCAN's static permittivity was typically 4% off below 20, and 21% above. Our DFT code gives the electrons' response and force constants. A repeat uses VASP. Our own scripts take slopes where runs give only forces or Berry phases, impose symmetry and sum rules, find the modes, and apply Gonze and Lee's formulas.", "caveats": ["Pure ZrO₂ is cubic only when very hot. Cubic crystals measured at room temperature usually hold Y or Ca, with O vacancies. This is the pure oxide."]}, "notes": ["Our DFT code calculated the response to a field and the vibrations at Γ by perturbation theory in HSE06, for the relaxed crystal."], "values": {"electronic_permittivity": 4.91, "static_permittivity": 35.5, "refractive_index": 2.215, "birefringence": 0, "lowest_optical_vibration_at_Γ_in_cm⁻¹": 254, "highest_vibration_at_Γ_without_the_longitudinal_shift_in_cm⁻¹": 580, "highest_vibration_at_Γ_with_the_longitudinal_shift_in_cm⁻¹": 683}, "structure": {"cell": {"a": 5.07}, "sites": [["Zr", "4a", 0, 0, 0], ["O", "8c", 0.25, 0.25, 0.25]], "relaxed_in": "HSE06", "starting_structure": "a measured one from the Crystallography Open Database"}, "notes_on_the_results": {"notes": ["Electronic permittivity ε∞, with the ions held: 4.91. Well below the gap and above the vibrations, the mean gives a refractive index of 2.215.", "Born charges in e, as means over directions: Zr +5.56, O −2.78.", "Static permittivity, with the ions free and the cell held: 35.5. The ions' part comes from the vibration at 254 cm⁻¹, whose kinetic energy is 74% O and 26% Zr.", "Optical vibrations at Γ, without the longitudinal shift, in cm⁻¹: 254* (×3), 580 (×3). Those marked * are infrared-active. The lowest one's kinetic energy is 74% O and 26% Zr, and the highest one's 100% O. With the field that a long polar wave brings, the highest frequency in any direction is 683 cm⁻¹, and that vibration's kinetic energy is 74% O and 26% Zr."]}, "run_times": {"this_calculation": ["Our DFT code, HSE06 DFPT Γ-point phonons with their ground state (3 atoms, 7×7×7 k-mesh): 29 s on 16 vCPUs (AMD EPYC).", "Our DFT code, HSE06 single point (3 atoms, 4×4×4 k-mesh): 3 s on 16 vCPUs (Intel Xeon).", "Our DFT code, HSE06 DFPT permittivity and Born charges with their ground state (3 atoms, 4×4×4 k-mesh, 4×4×4 k-mesh for the field's response in a reduced basis, 4×4×4 k-mesh for the exact exchange in that response): 14 s on 16 vCPUs (Intel Xeon).", "Together these used 12 vCPU-minutes."]}}